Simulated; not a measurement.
{"formula": "PdTe", "space_group": "Imm2", "property": "relaxed structure and formation energy", "method": {"name": "r²SCAN", "program": "dft", "known_error": "On compounds other than oxides and halides in our tests, it missed measured formation enthalpies by 0.06 eV per atom and volumes by 1.6% on average. Its competing phases and elements may have used any of our builds. Put on one zero, their energies agreed within 0.13 meV per atom in nine of ten, but about one magnetic run in fifty ended in another state."}, "notes": ["The values with spin–orbit coupling rest on a further run, with no atom moved. All the others leave it out.", "The hull is built from a list of measured and predicted phases of these elements, in the same method. Most of those were relaxed by a learned potential and then loosely by DFT, which in a few left the potential's cell as it was.", "In our tests the cohesive energies of 22 transition metals missed by 0.4 eV per atom on average, and a compound carries its elements' errors in proportion.", "The states at the Fermi level are averaged over about 0.1 eV.", "A label such as Pd1 counts that element's sites, in the structure's order.", "The formation energy is relative to fcc Pd (ferromagnetic in r²SCAN, unlike the real metal; the moments lower that metal by about 10 meV per Pd atom) and trigonal Te."], "structure": {"cell": {"a": 3.932, "b": 12.016, "c": 5.947}, "sites": [["Pd", "2a", 0, 0, 0], ["Pd", "4d", 0, 0.1694, 0.318], ["Te", "2b", 0, 0.5, 0.8137], ["Te", "4d", 0, 0.1832, 0.7687]], "relaxed_in": "r²SCAN", "before_relaxation": {"source": "a calculated one from the Alexandria database", "space_group": "Imm2", "cell": {"a": 3.94, "b": 12.194, "c": 5.939}, "sites": [["Pd", "2a", 0, 0, 0], ["Pd", "4d", 0, 0.1697, 0.3168], ["Te", "2b", 0, 0.5, 0.8161], ["Te", "4d", 0, 0.1833, 0.7711]]}}, "values": {"formation_energy_eV_per_atom": -0.29, "energy_above_hull_meV_per_atom": 84, "cohesive_energy_eV_per_atom": 3.47, "band_gap_eV": 0.0, "states_at_fermi_level_per_eV_per_atom": 0.55, "unenhanced_sommerfeld_coefficient_mJ_per_K2_per_mol_of_atoms": 1.29, "density_g_per_cm3": 8.3, "volume_Å3_per_atom": 23.42, "magnetic_order": "none", "formation_energy_with_spin_orbit_eV_per_atom": -0.28, "band_gap_with_spin_orbit_eV": 0.0, "states_at_fermi_level_with_spin_orbit_per_eV_per_atom": 0.57, "dimensions_of_bonding": 3, "is_polar": true, "nearest_neighbours_Å": {"Pd–Te": 2.6}, "neighbours": {"Pd1": "4 Te (2 at 2.60 and 2 at 2.71 Å) and 2 Pd at 2.78 Å [PdTe₄ tetrahedron, angles 93 to 116°]", "Pd2": "6 Te (5 at 2.66 to 2.83 and 1 at 3.27 Å) and 1 Pd at 2.78 Å", "Te1": "6 Pd (2 at 2.71 and 4 at 2.83 Å)", "Te2": "5 Pd (4 at 2.60 to 2.69 and 1 at 3.27 Å)"}, "lowest_mixture_of_other_formulas": [{"formula": "Pd3Te2", "space_group": "R32", "share_of_atoms": 0.625, "formation_energy_eV_per_atom": -0.398, "structure_is_from": "OQMD"}, {"formula": "PdTe2", "space_group": "P-3m1", "share_of_atoms": 0.375, "formation_energy_eV_per_atom": -0.334, "structure_is_from": "the Materials Project"}], "energy_above_that_mixture_meV_per_atom": 84}, "measured": ["Measured on PdTe (P63/mmc): Sommerfeld coefficient 3.15 mJ/(K² mol of atoms) (below 10 K, from the heat capacity, on a polycrystal).", "Measured on PdTe (NiAs type, P63/mmc): band gap 0 eV (a metal, no gap).", "Measured on PdTe (P63/mmc): cohesive energy 626 kJ/mol (heats of formation).", "Measured on PdTe (kotulskite, nickeline type, P63/mmc): density 9.18 g/cm³.", "Measured on PdTe (P63/mmc): formation enthalpy -9 kcal/mol (298 K).", "Measured on PdTe (P63/mmc): formation enthalpy -39 kJ/mol (298 K).", "Measured on TePd (P63/mmc): volume 21.17 Å³/atom (diffraction)."], "notes_on_the_results": {"notes": ["DFT reaches this structure both by itself and after a learned potential has taken the relaxation's first steps. No distortion of lower symmetry was looked for, except any that an order of spins or orbitals brings, so the crystal may be unstable against one.", "Through its 4 Te, Pd1 shares faces with 2 Pd, and corners with 12 Pd (Pd–Te–Pd 93 to 121°). Through its 6 Te, Pd2 shares a face with 1 Pd, edges with 7 Pd, and corners with 9 Pd (Pd–Te–Pd 118 to 179°).", "Another structure of this formula, a measured one (COD 1538227) in space group P6_3/mmc, lies 61 meV per atom below the crystal. That structure has a formation energy of −0.351 eV per atom and 21.8 Å³ per atom, and is listed with 4 atoms in its primitive cell. On its own mesh of k-points, that structure's gap is zero in r²SCAN.", "No lower state came from starting with parallel or opposed spins."]}, "run_times": {"relaxation_and_ground_state": ["The learned potential PET-MAD, first guess at the structure, which DFT may not use (6 atoms): 15 s on 4 vCPUs (AMD EPYC).", "r²SCAN single point, 13 runs: from 10 s (6 atoms, 243 k-points, light settings) to 41 s (12 atoms, 120 k-points, spin-polarised, light settings) on 4 vCPUs (AMD EPYC), summing to 4.5 min.", "r²SCAN single point, 2 runs (12 atoms, spin-polarised, light settings): 16 s (144 k-points) and 17 s (150 k-points) on 16 vCPUs (AMD EPYC).", "r²SCAN relaxation, 2 runs (6 atoms): 10 s (320 k-points, 4 steps) and 12 s (300 k-points, 7 steps) on 16 vCPUs (AMD EPYC).", "r²SCAN relaxation (6 atoms, 120 k-points, 4 steps): 15 s on 4 vCPUs (AMD EPYC).", "r²SCAN single point with band energies (6 atoms, 320 k-points, bands at 249 k-points): 13 s on 16 vCPUs (AMD EPYC).", "r²SCAN single point with density of states (6 atoms, 135 k-points, 1,080-point k-mesh for the density of states): 29 s on 4 vCPUs (AMD EPYC).", "r²SCAN+SOC single point with density of states (6 atoms, 135 k-points, 1,080-point k-mesh for the density of states): 24 s on 16 vCPUs (AMD EPYC).", "Together these used 46 vCPU-minutes."]}}